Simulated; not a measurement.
{"formula": "CsRbKH3", "space_group": "P2_1/m", "property": "electric field gradients and quadrupole couplings", "method": {"name": "r²SCAN+rVV10", "program": "dft", "known_error": "In our tests on 74 crystals, 83 quadrupole couplings of various elements lay typically 10% from the measured ones, and within 25% four times in five, though small ones can be far off."}, "notes": ["The gradients are for atoms at rest. Vzz is the tensor's principal value of largest size. A coupling is the size of eQVzz/h, for the isotope's tabulated quadrupole moment Q (Stone, IAEA, INDC(NDS)-0833, 2021). A site's number counts its element's sites in the structure's order.", "Our tests had no ²H.", "The remaining notes are on the crystal's structure and ground state.", "The gap in r²SCAN+rVV10 is typically 20 to 30% too narrow, by our tests."], "values": {"sites": {"Cs": {"Vzz_1e21_V_per_m2": 1.11, "asymmetry": 0.38, "isotope": "133Cs", "quadrupole_coupling_size_MHz": 0.092, "highest_NQR_line_MHz": 0.019}, "Rb": {"Vzz_1e21_V_per_m2": -3.08, "asymmetry": 0.36, "isotope": "87Rb", "quadrupole_coupling_size_MHz": 9.93, "highest_NQR_line_MHz": 5.07}, "K": {"Vzz_1e21_V_per_m2": 1.73, "asymmetry": 0.49, "Vzz_axis": "along b", "isotope": "39K", "quadrupole_coupling_size_MHz": 2.52, "highest_NQR_line_MHz": 1.31}, "H1": {"Vzz_1e21_V_per_m2": 0.049, "asymmetry": 0.34, "isotope": "2H", "quadrupole_coupling_size_MHz": 0.0034, "highest_NQR_line_MHz": 0.0029}, "H2": {"Vzz_1e21_V_per_m2": 0.058, "asymmetry": 0.24, "isotope": "2H", "quadrupole_coupling_size_MHz": 0.004, "highest_NQR_line_MHz": 0.0033}, "H3": {"Vzz_1e21_V_per_m2": 0.029, "asymmetry": 0.61, "isotope": "2H", "quadrupole_coupling_size_MHz": 0.002, "highest_NQR_line_MHz": 0.0018}}}, "structure": {"cell": {"a": 7.214, "b": 4.17, "c": 10.833, "beta": 101.89}, "sites": [["Cs", "2e", 0.1527, 0.25, 0.1902], ["Rb", "2e", 0.7373, 0.25, 0.4559], ["K", "2e", 0.3655, 0.25, 0.8572], ["H", "2e", 0.0601, 0.25, 0.6656], ["H", "2e", 0.5442, 0.25, 0.664], ["H", "2e", 0.7286, 0.25, 0.0133]], "relaxed_in": "r²SCAN+rVV10", "starting_structure": "a calculated one from the Alexandria database"}, "ground_state": {"method": "r²SCAN+rVV10", "program": "dft", "energy_above_hull_meV_per_atom": 21, "magnetic_order": "none"}, "run_times": {"this_property": ["r²SCAN+rVV10 single point with electric field gradients (12 atoms, 120 k-points): 6 s on 16 vCPUs (AMD EPYC)."]}}